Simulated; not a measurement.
{"formula": "K2GeAs2", "space_group": "Ibam", "property": "quasiparticle band gap", "method": {"name": "G₀W₀ from r²SCAN, without phonons or spin–orbit coupling, but for the values that name the coupling", "program": "dft", "known_error": "In our tests on 44 semiconductors without heavy atoms, none an oxide, G₀W₀ from r²SCAN missed the measured band gap by 0.15 eV on average, and was more often too wide."}, "notes": ["For the gap with spin–orbit coupling, each band edge is moved as the coupling moves it in r²SCAN.", "The DFT code gives the quasiparticle levels, and our own scripts extrapolate them in plane waves and k-points and interpolate them onto a denser mesh of k-points.", "Coordinates of k are in the reciprocal axes of the conventional cell."], "values": {"band_gap_eV": 1.97, "gap_type": "indirect", "valence_top_at": "zone-boundary point k = (0, 1, 0)", "conduction_bottom_at": "near k = (0, 1, 0.32)", "least_direct_gap_eV": 2.09, "least_direct_gap_at": "zone-boundary point k = (0, 1, 0)", "numerical_error_eV": 0.07, "quasiparticle_weight_at_valence_top": 0.75, "quasiparticle_weight_at_conduction_bottom": 0.77, "gap_between_the_same_states_in_r²SCAN_eV": 1.13, "gap_between_the_same_states_with_bare_exchange_eV": 6.6, "band_gap_with_spin_orbit_eV": 1.97, "least_direct_gap_with_spin_orbit_eV": 2.09}, "structure": {"cell": {"a": 6.957, "b": 13.291, "c": 6.528}, "sites": [["K", "8j", 0.1662, 0.3575, 0], ["Ge", "4a", 0, 0, 0.25], ["As", "8j", 0.1736, 0.1039, 0]], "relaxed_in": "r²SCAN+rVV10", "starting_structure": "a measured one from the Crystallography Open Database"}, "ground_state": {"method": "r²SCAN+rVV10", "program": "dft", "energy_above_hull_meV_per_atom": 0, "band_gap_eV": 1.09, "magnetic_order": "none"}, "notes_on_the_results": {"notes": ["G₀W₀ starts from r²SCAN without rVV10, whose gap on this structure is 1.12 eV.", "On 48 k-points, with the screening and the empty bands cut off at 100 eV, G₀W₀'s gap is an unconverged 1.93 eV. Extrapolating the mesh, from 32 and 48 points, changes that by +0.01 eV. Extrapolating the basis, by runs with harder PAW files and cutoffs of up to 260 eV on a coarser mesh, and by a remainder that is fitted to higher cutoffs in small cells, changes it by +0.02 eV. An edge lies between the mesh's points, where the correction is interpolated. The numerical error is about ±0.07 eV, mostly from the basis.", "Spin–orbit coupling changes r²SCAN's gap by under 0.02 eV."]}, "run_times": {"this_property": ["G₀W₀@r²SCAN quasiparticle energies with their ground state, 3 runs (10 atoms): from 21 s (48 k-points, 747 bands, 100 eV screening cutoff) to 82 s (4 k-points, 2,935 bands, 260 eV screening cutoff) on 16 vCPUs (AMD EPYC), summing to 2.1 min.", "G₀W₀@r²SCAN quasiparticle energies with their ground state, 3 runs (10 atoms, 4 k-points): from 20 s (747 bands, 100 eV screening cutoff) to 84 s (1,514 bands, 165 eV screening cutoff) on 4 vCPUs (Intel Xeon), summing to 2.4 min.", "r²SCAN+rVV10 single point with band energies, 2 runs (10 atoms, 32 k-points): 8 s (bands at 2 k-points) and 12 s (bands at 14 k-points) on 4 vCPUs (Intel Xeon).", "r²SCAN single point, 2 runs (10 atoms): 6 s (32 k-points) and 16 s (128 k-points) on 4 vCPUs (AMD EPYC).", "r²SCAN single point with band energies, 3 runs (10 atoms, 32 k-points): from 12 s (bands at 17 k-points) to 22 s (bands at 61 k-points) on 4 vCPUs (AMD EPYC), summing to 46 s.", "r²SCAN+SOC single point with band energies (10 atoms, 32 k-points, with a search for the band edges over many further k-points): 20 s on 16 vCPUs (Intel Xeon).", "r²SCAN single point with band energies (10 atoms, 32 k-points, bands at 2 k-points): 10 s on 4 vCPUs (Intel Xeon Platinum 8259CL).", "Together these used 55 vCPU-minutes."]}}